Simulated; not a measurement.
{"formula": "Cs2SnBr6", "space_group": "Fm-3m", "property": "the gap in a hybrid whose share of exact exchange follows the crystal's screening", "method": {"name": "a dielectric-dependent hybrid, starting from the crystal as relaxed in r²SCAN+rVV10", "program": "dft", "run_in": "DD-r²SCANH with spin–orbit coupling", "in_general": "DD-r²SCANH is r²SCAN with a share 1/ε∞ of exact exchange at every range. Elements beyond Ni bring spin–orbit coupling, except beside some lanthanides. Zero-point motion, narrowing wide gaps by up to 1 eV, is omitted. Allowing for both, over 39 solids (Riemelmoser et al., 2026, Nat. Commun. 17, 8323) its mean error was 0.1 eV for gaps under 4.5 eV and 0.4 above. HSE06 rivals it only below 2 eV. The DFT code gives the permittivity and the levels, and our own scripts find the band edges among them.", "caveats": ["This hybrid has no fitted number, but its authors chose r²SCAN as its base by agreement with measured band gaps, and this crystal may have been among those compared."]}, "notes": ["That share is the inverse of the electronic permittivity, which by perturbation theory in r²SCAN is 3.38."], "structure": {"cell": {"a": 10.778}, "sites": [["Cs", "8c", 0.25, 0.25, 0.25], ["Sn", "4a", 0, 0, 0], ["Br", "24e", 0.2434, 0, 0]], "relaxed_in": "r²SCAN+rVV10", "starting_structure": "a calculated one from the Materials Project"}, "values": {"band_gap_by_DD-r²SCANH_in_eV": 3.48, "excess_of_the_least_direct_gap_over_the_band_gap_by_DD-r²SCANH_in_eV": 0, "electronic_permittivity_by_r²SCAN": 3.38}, "notes_on_the_results": {"notes": ["The DFT code calculated the crystal as relaxed in r²SCAN+rVV10, with no atom moved, in the dielectric-dependent hybrid DD-r²SCANH, which here is r²SCAN with 29.6% exact exchange at every range.", "Band gap in DD-r²SCANH, with spin–orbit coupling: 3.48 eV, direct, at Γ. Without the coupling the band gap is 3.59 eV."]}, "run_times": {"this_calculation": ["r²SCAN DFPT permittivity and Born charges with their ground state (9 atoms, 4×4×4 k-mesh, further k-points of its own for the field's response): 35 s on 4 vCPUs (AMD EPYC).", "r²SCAN-based global hybrid single point with band energies (9 atoms, 3×3×3 k-mesh, bands at 3 k-points): 35 s on 16 vCPUs (AMD EPYC).", "r²SCAN+SOC single point with band energies (9 atoms, 3×3×3 k-mesh, with a search for the band edges over many further k-points): 5 s on 16 vCPUs (AMD EPYC).", "r²SCAN-based global hybrid+SOC single point (9 atoms, 3×3×3 k-mesh): 1.8 min on 16 vCPUs (Intel Xeon).", "Together these used 42 vCPU-minutes."]}}